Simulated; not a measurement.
{"formula": "MnTiTeO6", "space_group": "P-31c", "property": "electric field gradients and quadrupole couplings", "method": {"name": "r²SCAN+U (U = 1.7 eV on Mn and 1.4 eV on Ti)", "program": "dft", "known_error": "In our tests on 74 crystals, none a known magnet or with a U, 83 quadrupole couplings lay typically 10% from the measured ones, but small ones can be far off, and in four salts with nearly degenerate d orbitals Fe's Mössbauer splittings were mostly 1.6 to 3 times too large."}, "notes": ["The gradients are for atoms at rest. Vzz is the tensor's principal value of largest size. A coupling is the size of eQVzz/h, for the isotope's tabulated quadrupole moment Q (Stone, IAEA, INDC(NDS)-0833, 2021).", "Spin–orbit coupling is left out, which can move the gradients at and beside Te. In our tests it moved some heavy elements' by next to nothing, and Bi's in Bi₂Se₃ by over half.", "The gradients are those of the magnetic state, whose order, uneven filling of the orbitals or slight distortion can give a site a gradient or an asymmetry that the structure's symmetry forbids. Where it makes a site's atoms differ, the largest is given. An NQR line leaves out the hyperfine field of that order, which would split it.", "The remaining notes are on the crystal's structure and ground state.", "In our tests on oxides of divalent Mn or Ni, the gap in r²SCAN with a U was mostly too narrow, by up to 1.8 eV.", "r²SCAN+U can choose the wrong magnetic order, or give one to a crystal that really has none."], "structure": {"cell": {"a": 5.12, "c": 9.267}, "sites": [["Mn", "2b", 0, 0, 0], ["Ti", "2c", "1/3", "2/3", 0.25], ["Te", "2d", "2/3", "1/3", 0.25], ["O", "12i", 0.0064, 0.3643, 0.6366]], "relaxed_in": "r²SCAN+U (U = 1.7 eV on Mn and 1.4 eV on Ti)", "starting_structure": "a calculated one from the Alexandria database"}, "values": {"sites": {"Mn": {"Vzz_1e21_V_per_m2": 0.022, "asymmetry": 0.0, "Vzz_axis": "along c", "isotope": "55Mn", "quadrupole_coupling_size_MHz": 0.177, "highest_NQR_line_MHz": 0.053}, "Ti": {"Vzz_1e21_V_per_m2": 2.87, "asymmetry": 0.0, "isotope": "49Ti", "quadrupole_coupling_size_MHz": 17.1, "highest_NQR_line_MHz": 3.67}, "Te": {"Vzz_1e21_V_per_m2": 2.37, "asymmetry": 0.0}, "O": {"Vzz_1e21_V_per_m2": 9.47, "asymmetry": 0.58, "isotope": "17O", "quadrupole_coupling_size_MHz": 5.86, "highest_NQR_line_MHz": 1.66}}}, "ground_state": {"method": "r²SCAN+U", "program": "dft", "energy_above_hull_meV_per_atom": 30, "magnetic_order": "antiferromagnetic"}, "notes_on_the_results": {"notes": ["By Löwdin's projections, Mn's d orbitals hold 5.16 electrons, and dxy + dx²−y² − (dxz + dyz)/2 − dz² is −0.01, with z along the axis of Vzz. These counts move charge from anions to cations, so they compare only between sites with like neighbours, and to about 0.03 electron. A positive imbalance makes Vzz more positive, but uneven p orbitals, which aren't counted, often outweigh it."]}, "run_times": {"this_property": ["r²SCAN+U single point with electric field gradients (18 atoms, 256 k-points, spin-polarised): 20 s on 16 vCPUs (AMD EPYC).", "r²SCAN+U single point (18 atoms, 256 k-points, spin-polarised): 25 s on 16 vCPUs (AMD EPYC).", "Together these used 12 vCPU-minutes."]}}